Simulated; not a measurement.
{"material": "amorphous Si₂N₂O", "defect": "Br in place of N", "method": "These results are calculated by density functional theory, in the hybrid HSE06 unless a key names another functional. The film is modelled by 6 periodic cells, with no surface, which were chosen from 32 for a low energy, a wide gap and few dangling bonds. First the learned potential PET-MAD-S 1.6 quenched 1 from the melt at about 60 K/ps, with springs to keep hot anions from pairing; learned NEP potentials quenched 5 from the melt at about 4 K/ps and a chosen density, with springs against gas molecules, and the learned PET-MAD-S 1.6 annealed those. r²SCAN then aged each by keeping whichever of over 100 local disturbances lowered it, and r²SCAN+rVV10 relaxed it to zero stress. Plain r²SCAN then relaxed its atoms once more. Each site is a random N atom of a cell. The film only relaxes about the defect, and isn't melted or annealed with it, so an impurity that was there during growth may be bonded otherwise. Our plane-wave PAW DFT code relaxed each charge at fixed volume and spin, first in r²SCAN (500 eV) from distorted starts and from the neighbouring charges' structures, and then in HSE06 (450 eV) from the best of those, at the k-point (¼, ¼, ¼), with Γ too for the band edges. Spin–orbit coupling and zero-point motion are left out. Charged cells have Kumagai and Oba's correction, and vertical levels that of Gake et al., both in our own code, with the film's dielectric constants from perturbation theory in r²SCAN, at Γ in one to three of its cells.", "known_error": "In our tests, mostly on vacancies, H and main-group guests in oxides and nitrides, a site's thermodynamic level in HSE06 moved by 0.05 eV in VASP at the same structures (root mean square), by 0.2 in a cell four times as large, and by 0.2 with 60% more starts, which moved a mean of six sites by 0.1. Most hardly moved, and a few by 1 eV or more. Those starts moved HSE06's vertical levels by 0.4 eV, and formation energies in both HSE06 and r²SCAN by 0.2, apart from two sites in Si₃N₄. Where we compared them, HSE06's gaps of such cells lay from about 1.5 eV under measured ones (SiO₂ and AlN) to about 1 over (Nb₂O₅), so whether a level near an edge is in a real film's gap isn't settled.", "check_against_measurements": "We found no measured level of an identified defect in an amorphous nitride. In HSE06, eleven vertical levels in amorphous oxides were 0.9 eV from measured absorption, photoemission and detrapping energies (root mean square), which misses our bar of 0.6, though an absorption also has the attraction that these leave out. The error in a change was 1.2 eV, against 2.1 for predicting none. HSE06's thermodynamic levels in two silicate glasses failed against redox potentials in melts: under 80% of pairs were in order, and changes were worse than predicting none. A melt compensates each charge and these cells don't, and the errors follow the defect's charge, by about 1 eV for each unit.", "warnings": ["Some of these results are doubtful; see the notes after them."], "definitions": "A level is the Fermi level at which two relaxed charges are equal in energy, whatever barrier lies between them. A vertical level keeps the atoms of its first charge, and has no attraction between electron and hole. Each method's edges are its own highest filled and lowest empty levels of the same cell with nothing added. They can be tail states, and they and the film's own traps can lie on the miscoordinated atoms that a fast quench leaves. U is the level at which a charge gains an electron less that at which it loses one. It is given only at sites where every carrier is on or beside the defect, so its mean needn't be the difference of the mean levels. A carrier counts as spread if under about half of it lies in a sphere of 15 atoms' volume. So small a cell can't hold a shallow, hydrogen-like state. A state with no unpaired electron is spin-restricted. Each method has its own state of each charge, which is the lowest that it found, except that one with a spread carrier has to be 0.7 eV lower to count, and one with a carrier trapped elsewhere 0.5 eV. Charges that weren't tried can be lower, as the film itself can trap further carriers. A bond is any contact within 0.45 Å of the covalent radii's sum that no third atom bridges at over 80°. Formation energies have the Fermi level at the method's own valence edge, and exchange atoms with solid Br₂ and N₂ molecules. They leave out what the glass itself gained, where undoing the defect shows a gain. An atom's spin or share is that in its Voronoi cell.", "charges_tried": ["+2", "+1", "0", "−1"], "site": "6 of 6", "place_angstrom": [10.17, 7.51, 6.52], "bonds_of_the_N_that_was_there_in_r2scan": "Si at 1.72, Si at 1.76, Si at 1.87 Å", "the_host_cells_atoms_by_number_of_bonds_in_r2scan": {"N": {"3": 44}, "O": {"2": 20, "3": 2}, "Si": {"4": 42, "5": 2}}, "structure_before_relaxing_made_from_the_r2scan_host": {"lattice_angstrom": [[10.602, 0.083, -0.054], [0.084, 11.062, -0.032], [-0.054, -0.032, 10.816]], "positions_angstrom": {"N1": [1.18, 4.73, 6.43], "N2": [1.58, 5.72, 3.87], "N3": [7.95, 3.45, 2.6], "N4": [6.39, 2.63, 0.89], "N5": [0.71, 10.54, 4.69], "N6": [7.68, 6.04, 6.36], "N7": [5.09, 1.87, 3.32], "N8": [0.5, 0.35, 10.41], "N9": [1.75, 10.67, 7.6], "N10": [3.73, 3.99, 5.15], "N11": [10.57, 3.55, 3.62], "N12": [0.47, 1.92, 6.33], "N13": [1.13, 6.64, 10.46], "N14": [5.77, 1.3, 9.47], "N15": [9.42, 2.08, 1.14], "N16": [5.32, 9.5, 9.59], "N17": [10.58, 5.58, 1.64], "N18": [3.13, 9.51, 5.32], "N19": [6.38, 7.42, 2.72], "N20": [7.07, 0.59, 7.64], "N21": [2.62, 10.17, 10.61], "N22": [6.09, 7.38, 8.45], "N23": [8.04, 8.15, 4.47], "N24": [5.72, 9.97, 3.44], "N25": [0.22, 8.9, 9.09], "N26": [7.38, 8.5, 0.16], "N27": [8.34, 10.9, 10.56], "N28": [8.08, 9.09, 7.98], "N29": [3.73, 8.57, 7.42], "N30": [8.54, 4.3, 10.58], "N31": [3.04, 10.73, 2.77], "N32": [9.77, 10.49, 6.89], "N33": [2.86, 6.34, 1.61], "N34": [1.71, 4.02, 0.22], "N35": [4.87, 0.29, 1.04], "N36": [4.46, 8.61, 1.33], "N37": [9.27, 6.07, 4.09], "N38": [8.59, 10.11, 2.65], "N39": [3.58, 7.42, 9.87], "N40": [3.68, 2.65, 10.72], "N41": [8.71, 1.93, 9.42], "N42": [9.44, 1.37, 3.97], "N43": [8.12, 6.32, 1.61], "O44": [0.46, 10.69, 2.09], "O45": [4.87, 2.58, 7.28], "O46": [5.35, 7.4, 5.78], "O47": [2.03, 2.79, 8.4], "O48": [5.41, 4.29, 3.02], "O49": [7.57, 10.56, 5.29], "O50": [3.0, 5.02, 9.05], "O51": [4.33, 0.14, 7.2], "O52": [5.16, 5.25, 7.16], "O53": [7.67, 3.92, 7.96], "O54": [6.46, 3.69, 5.6], "O55": [5.51, 6.3, 0.45], "O56": [1.63, 7.01, 8.02], "O57": [2.65, 6.65, 5.86], "O58": [9.03, 3.58, 5.77], "O59": [1.61, 8.43, 3.27], "O60": [1.81, 1.58, 1.53], "O61": [2.93, 3.52, 2.62], "O62": [3.9, 7.56, 3.81], "O63": [10.26, 3.92, 8.35], "O64": [10.0, 8.79, 0.72], "O65": [9.3, 6.73, 10.06], "Si66": [0.99, 6.46, 6.71], "Si67": [0.83, 3.27, 7.41], "Si68": [1.46, 5.56, 0.87], "Si69": [4.6, 0.22, 2.77], "Si70": [0.49, 0.11, 6.39], "Si71": [4.19, 3.35, 3.59], "Si72": [10.58, 5.25, 3.33], "Si73": [7.97, 6.9, 3.22], "Si74": [5.02, 3.87, 6.34], "Si75": [5.09, 8.48, 2.91], "Si76": [1.33, 10.3, 9.33], "Si77": [4.08, 7.1, 0.64], "Si78": [2.56, 2.9, 1.18], "Si79": [10.09, 2.6, 5.0], "Si80": [8.82, 3.58, 9.04], "Si81": [7.42, 0.81, 9.34], "Si82": [8.55, 9.61, 0.88], "Si83": [2.66, 3.58, 9.68], "Si84": [7.76, 4.31, 6.38], "Si85": [2.15, 9.88, 3.95], "Si86": [10.47, 7.86, 10.28], "Si87": [4.6, 8.18, 8.77], "Si88": [8.03, 3.11, 0.84], "Si89": [3.24, 10.12, 6.94], "Si90": [9.8, 8.94, 7.67], "Si91": [5.43, 1.14, 7.81], "Si92": [4.38, 9.95, 0.17], "Si93": [2.38, 5.04, 5.22], "Si94": [8.05, 10.49, 6.83], "Si95": [1.72, 11.09, 1.07], "Si96": [9.41, 2.57, 2.75], "Si97": [3.81, 7.97, 5.78], "Si98": [6.9, 8.67, 9.28], "Si99": [6.31, 2.99, 2.57], "Si100": [2.34, 6.48, 9.31], "Si101": [8.84, 7.02, 5.48], "Si102": [10.1, 10.91, 3.35], "Si103": [6.14, 6.57, 6.96], "Si104": [2.43, 7.05, 3.11], "Si105": [5.16, 1.74, 0.12], "Si106": [7.42, 9.69, 3.92], "Si107": [9.22, 5.72, 0.52], "Si108": [6.75, 7.16, 1.07], "Si109": [9.57, 1.02, 10.62], "Br110": [10.17, 7.51, 6.52]}}, "gap_in_hse06_ev": 4.62, "gap_in_r2scan_ev": 3.67, "levels": [{"charges": "+2/+1", "above_valence_edge_in_hse06_ev": 1.6, "below_conduction_edge_in_hse06_ev": 3.02, "above_valence_edge_in_r2scan_ev": 0.78, "notes_on_hse06": ["Here the spin changes on the atoms beside the Br, and hardly on the Br itself."]}, {"charges": "+1/0", "above_valence_edge_in_hse06_ev": 1.58, "below_conduction_edge_in_hse06_ev": 3.04, "above_valence_edge_in_r2scan_ev": 1.03, "notes_on_hse06": ["Here the spin changes on the atoms beside the Br, and hardly on the Br itself."]}, {"charges": "0/−1", "above_valence_edge_in_hse06_ev": 3.77, "below_conduction_edge_in_hse06_ev": 0.85, "above_valence_edge_in_r2scan_ev": 3.06, "notes_on_hse06": ["Here a carrier lies mainly on the film's atoms beyond the defect's first neighbours at charge −1, in a trap that the film has anyway or that the defect made."]}, {"charges": "+2/0", "above_valence_edge_in_hse06_ev": 1.59, "below_conduction_edge_in_hse06_ev": 3.03, "above_valence_edge_in_r2scan_ev": 0.91}], "vertical_levels": [{"from_charge": "+2", "to_charge": "+1", "above_valence_edge_in_hse06_ev": 4.18, "below_conduction_edge_in_hse06_ev": 0.44}, {"from_charge": "+1", "to_charge": "+2", "above_valence_edge_in_hse06_ev": -0.93, "below_conduction_edge_in_hse06_ev": 5.55, "notes_on_hse06": ["Here it lies within the valence band."]}, {"from_charge": "+1", "to_charge": "0", "above_valence_edge_in_hse06_ev": 2.74, "below_conduction_edge_in_hse06_ev": 1.88}, {"from_charge": "0", "to_charge": "+1", "above_valence_edge_in_hse06_ev": 0.5, "below_conduction_edge_in_hse06_ev": 4.12}, {"from_charge": "0", "to_charge": "−1", "above_valence_edge_in_hse06_ev": 5.42, "below_conduction_edge_in_hse06_ev": -0.8, "notes_on_hse06": ["Here it lies within the conduction band."]}], "u_by_charge_in_hse06_ev": {"+1": -0.02}, "states_in_hse06": [{"charge": "+2", "unpaired_electrons": 0, "lowest_of_the_charges_tried_at_fermi_levels": "below 1.59 eV", "formation_energy_in_r2scan_ev": 0.54, "correction_included_in_hse06_ev": 1.07, "bonds_of_the_added_Br": "Si at 2.25, Si at 2.27 Å", "unpaired_electrons_tried_in_either_method": [0], "starts": {"HSE06": 1, "r²SCAN": 7}, "largest_force_ev_per_angstrom": 0.013, "relaxed_positions_of_atoms_that_moved_over_0.15_angstrom": {"N1": [1.29, 4.63, 6.42], "N4": [6.43, 2.49, 0.81], "N8": [0.16, 0.53, 9.58], "N14": [5.62, 1.22, 9.3], "N16": [5.11, 9.57, 9.67], "N19": [6.26, 7.31, 2.61], "N20": [6.95, 1.15, 7.22], "N21": [2.45, 10.26, 10.78], "N22": [6.23, 7.7, 8.42], "N23": [7.9, 8.03, 4.32], "N25": [0.15, 9.03, 9.29], "N26": [7.36, 8.65, 0.25], "N27": [8.87, 10.69, 10.71], "N28": [7.76, 10.18, 8.54], "N32": [9.65, 10.85, 7.18], "N37": [9.11, 5.93, 3.97], "N41": [8.43, 1.94, 9.59], "O45": [4.67, 2.8, 7.28], "O48": [5.39, 4.22, 2.84], "O49": [7.66, 10.38, 5.33], "O51": [4.29, 0.22, 7.01], "O52": [5.21, 5.41, 7.2], "O55": [5.48, 6.4, 0.29], "O57": [2.82, 6.52, 5.88], "O60": [1.68, 1.53, 1.24], "O61": [2.91, 3.27, 2.66], "O63": [10.24, 3.76, 8.33], "O64": [10.03, 8.5, 0.94], "Si66": [1.36, 6.3, 6.7], "Si73": [7.84, 6.79, 3.07], "Si74": [5.02, 4.04, 6.33], "Si81": [7.23, 0.93, 8.93], "Si82": [8.74, 9.51, 1.03], "Si88": [8.07, 3.01, 0.72], "Si90": [9.57, 10.36, 8.97], "Si91": [5.27, 1.34, 7.61], "Si92": [4.23, 9.97, 0.25], "Si93": [2.4, 4.92, 5.1], "Si94": [8.0, 10.88, 6.79], "Si95": [1.98, 11.04, 1.51], "Si98": [6.75, 9.03, 9.48], "Si101": [8.64, 6.89, 5.28], "Si103": [6.22, 6.71, 7.02], "Br110": [10.48, 7.97, 6.04]}}, {"charge": "+1", "unpaired_electrons": 1, "carriers": "on or beside the defect", "formation_energy_in_r2scan_ev": 1.33, "correction_included_in_hse06_ev": 0.31, "bonds_of_the_added_Br": "Si at 2.22, Si at 2.35 Å", "atoms_with_most_spin": [{"atom": "Si66", "spin": 0.6, "from_the_added_atom_angstrom": 2.4, "bonds": "O at 1.60, N at 1.72, Br at 2.35 Å"}, {"atom": "Br110", "spin": 0.11}], "unpaired_electrons_tried_in_either_method": [1], "starts": {"HSE06": 1, "r²SCAN": 14}, "largest_force_ev_per_angstrom": 0.019, "relaxed_positions_of_atoms_that_moved_over_0.15_angstrom": {"N1": [1.22, 4.57, 6.48], "N8": [0.15, 0.52, 9.58], "N14": [5.61, 1.23, 9.31], "N16": [5.13, 9.59, 9.68], "N19": [6.26, 7.32, 2.58], "N20": [6.93, 1.14, 7.21], "N21": [2.45, 10.28, 10.76], "N22": [6.24, 7.71, 8.43], "N23": [7.89, 8.05, 4.28], "N25": [0.16, 9.03, 9.26], "N26": [7.37, 8.64, 0.24], "N27": [8.87, 10.68, 10.7], "N28": [7.75, 10.19, 8.53], "N32": [9.64, 10.85, 7.17], "N37": [9.12, 5.96, 3.95], "N41": [8.42, 1.93, 9.59], "N43": [8.05, 6.3, 1.46], "O45": [4.7, 2.85, 7.32], "O46": [5.52, 7.57, 5.78], "O49": [7.65, 10.39, 5.31], "O51": [4.26, 0.28, 7.0], "O52": [5.25, 5.44, 7.2], "O55": [5.46, 6.41, 0.26], "O56": [1.57, 6.83, 7.89], "O57": [3.04, 6.54, 5.86], "O60": [1.67, 1.53, 1.25], "O61": [2.87, 3.3, 2.67], "O63": [10.28, 3.68, 8.36], "O64": [10.05, 8.49, 0.92], "Si66": [0.44, 5.89, 7.25], "Si67": [0.91, 3.09, 7.43], "Si73": [7.84, 6.79, 3.05], "Si74": [5.0, 4.09, 6.33], "Si81": [7.22, 0.92, 8.92], "Si82": [8.75, 9.5, 1.03], "Si90": [9.57, 10.36, 8.96], "Si91": [5.26, 1.37, 7.61], "Si92": [4.23, 9.98, 0.24], "Si93": [2.4, 5.16, 5.31], "Si94": [7.99, 10.88, 6.78], "Si95": [1.97, 11.04, 1.5], "Si98": [6.76, 9.04, 9.48], "Si101": [8.66, 6.95, 5.25], "Si103": [6.24, 6.75, 7.0], "Br110": [10.47, 7.95, 6.05]}}, {"charge": "0", "unpaired_electrons": 0, "carriers": "on or beside the defect", "lowest_of_the_charges_tried_at_fermi_levels": "above 1.59 eV and below 3.77 eV", "formation_energy_in_r2scan_ev": 2.36, "bonds_of_the_added_Br": "Si at 2.17, Si at 2.60 Å", "unpaired_electrons_tried_in_either_method": [0, 2], "starts": {"HSE06": 1, "r²SCAN": 30}, "largest_force_ev_per_angstrom": 0.024, "relaxed_positions_of_atoms_that_moved_over_0.15_angstrom": {"N1": [1.25, 4.52, 6.51], "N8": [0.14, 0.51, 9.59], "N14": [5.6, 1.22, 9.31], "N16": [5.12, 9.58, 9.68], "N19": [6.24, 7.3, 2.59], "N20": [6.93, 1.14, 7.22], "N21": [2.45, 10.28, 10.76], "N22": [6.23, 7.71, 8.42], "N23": [7.87, 8.04, 4.27], "N25": [0.15, 9.02, 9.26], "N26": [7.37, 8.63, 0.25], "N27": [8.85, 10.67, 10.7], "N28": [7.75, 10.18, 8.53], "N32": [9.64, 10.87, 7.18], "N37": [9.13, 5.96, 3.97], "N41": [8.39, 1.92, 9.62], "N43": [8.03, 6.27, 1.48], "O45": [4.72, 2.86, 7.31], "O46": [5.51, 7.61, 5.78], "O47": [2.15, 2.67, 8.46], "O48": [5.35, 4.24, 2.89], "O49": [7.65, 10.39, 5.31], "O51": [4.25, 0.3, 7.0], "O52": [5.26, 5.46, 7.2], "O54": [6.48, 3.84, 5.63], "O55": [5.45, 6.41, 0.25], "O56": [1.52, 6.75, 7.84], "O57": [3.06, 6.54, 5.86], "O60": [1.68, 1.54, 1.25], "O61": [2.88, 3.3, 2.67], "O63": [10.32, 3.48, 8.39], "O64": [10.06, 8.49, 0.92], "Si66": [0.24, 5.78, 7.35], "Si67": [0.96, 3.06, 7.42], "Si73": [7.82, 6.77, 3.08], "Si74": [5.02, 4.1, 6.32], "Si81": [7.21, 0.91, 8.93], "Si82": [8.75, 9.49, 1.03], "Si88": [8.05, 3.0, 0.73], "Si90": [9.57, 10.36, 8.96], "Si91": [5.26, 1.38, 7.61], "Si92": [4.23, 9.98, 0.24], "Si93": [2.38, 5.16, 5.37], "Si94": [7.99, 10.88, 6.78], "Si95": [1.97, 11.04, 1.5], "Si98": [6.76, 9.02, 9.48], "Si100": [2.31, 6.45, 9.17], "Si101": [8.72, 6.99, 5.27], "Si103": [6.24, 6.76, 6.98], "Br110": [10.47, 8.07, 5.98]}}, {"charge": "−1", "unpaired_electrons": 1, "carriers": "some trapped elsewhere in the film", "lowest_of_the_charges_tried_at_fermi_levels": "above 3.77 eV", "formation_energy_in_r2scan_ev": 5.42, "correction_included_in_hse06_ev": 0.22, "bonds_of_the_added_Br": "Si at 2.29, Si at 2.76 Å", "shortest_new_or_shortened_unbridged_contacts_between_the_films_cations": ["Si66–Si101 at 2.45 Å"], "atoms_with_most_spin": [{"atom": "Si66", "spin": 0.56, "from_the_added_atom_angstrom": 2.9, "bonds": "O at 1.68, N at 1.80, Si at 2.46 Å"}, {"atom": "Si101", "spin": 0.11, "from_the_added_atom_angstrom": 2.3, "bonds": "N at 1.75, N at 1.77, N at 1.81, Br at 2.29, Si at 2.46 Å"}], "unpaired_electrons_tried_in_either_method": [1], "starts": {"HSE06": 3, "r²SCAN": 27}, "largest_force_ev_per_angstrom": 0.008, "relaxed_positions_of_atoms_that_moved_over_0.15_angstrom": {"N1": [1.22, 4.54, 6.45], "N5": [0.63, 10.45, 4.84], "N8": [0.19, 0.59, 9.65], "N12": [0.62, 1.87, 6.26], "N14": [5.58, 1.23, 9.34], "N15": [9.55, 2.18, 1.15], "N16": [5.12, 9.54, 9.7], "N20": [6.9, 1.11, 7.24], "N21": [2.49, 10.3, 10.8], "N22": [6.24, 7.68, 8.42], "N23": [8.14, 8.02, 4.35], "N25": [0.18, 9.11, 9.37], "N26": [7.38, 8.65, 0.28], "N27": [8.92, 10.71, 10.78], "N28": [7.74, 10.26, 8.65], "N31": [3.05, 10.8, 2.93], "N32": [9.64, 11.06, 7.29], "N37": [9.19, 5.9, 3.96], "N39": [3.48, 7.39, 9.74], "N41": [8.39, 1.94, 9.66], "O45": [4.66, 2.83, 7.36], "O46": [5.52, 7.59, 5.78], "O49": [7.69, 10.46, 5.31], "O50": [2.91, 5.03, 8.9], "O51": [4.24, 0.26, 7.03], "O52": [5.25, 5.42, 7.17], "O55": [5.47, 6.46, 0.32], "O56": [1.32, 6.88, 7.74], "O57": [3.07, 6.52, 5.87], "O60": [1.73, 1.56, 1.28], "O61": [2.92, 3.35, 2.64], "O63": [10.28, 3.55, 8.37], "O64": [10.06, 8.49, 0.96], "Si66": [0.18, 5.94, 6.93], "Si67": [0.93, 3.11, 7.41], "Si70": [0.45, 0.13, 6.55], "Si74": [4.99, 4.04, 6.34], "Si81": [7.2, 0.94, 8.96], "Si82": [8.77, 9.51, 1.07], "Si85": [2.1, 9.82, 4.09], "Si90": [9.58, 10.43, 9.03], "Si91": [5.24, 1.35, 7.64], "Si92": [4.26, 9.99, 0.26], "Si93": [2.39, 5.14, 5.34], "Si94": [8.01, 10.84, 6.83], "Si95": [2.01, 11.06, 1.55], "Si98": [6.77, 9.0, 9.49], "Si100": [2.19, 6.51, 9.04], "Si101": [8.98, 6.83, 5.43], "Si103": [6.29, 6.71, 6.94], "Br110": [9.03, 8.3, 7.18]}}], "notes_on_the_results": {"warnings": ["In Si₃N₄, in both HSE06 and r²SCAN, a longer search lowered a few sites of defects in place of N by 2 eV or more, as the network rebonded about them, so these formation energies are the least settled."]}}